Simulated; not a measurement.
{"formula": "C4H10Hg2O6P2", "space_group": "P2_1/c", "property": "band gap under pressure", "method": {"name": "r²SCAN+rVV10, from cells of slightly less and more volume with the shape and atoms relaxed, at 0 K", "program": "dft", "known_error": "In our tests of r²SCAN on nine mostly stiff crystals without moments, the gap's dE/d ln V was on average 1.0 eV from the measured one and its dE/dP 7 meV per GPa, though a soft crystal's error per GPa can be many times that."}, "notes": ["Its molecules, chains or layers are only weakly bound to one another, so the modulus, and any slope per GPa, is rough.", "The slopes leave out spin–orbit coupling, which can change them.", "The remaining notes are on the crystal's structure and ground state.", "The gap in r²SCAN+rVV10 is typically 20 to 30% too narrow, by our tests."], "caution": "Some of these results are doubtful; see the notes after them.", "structure": {"cell": {"a": 9.354, "b": 7.751, "c": 6.833, "beta": 96.17}, "sites": [["Hg", "4e", 0.0552, 0.1429, 0.0522], ["H", "4e", 0.2108, 0.6501, 0.8139], ["H", "4e", 0.3566, 0.5902, 0.5199], ["H", "4e", 0.3764, 0.1304, 0.9755], ["H", "4e", 0.4664, 0.6532, 0.1996], ["H", "4e", 0.473, 0.0695, 0.6568], ["C", "4e", 0.4148, 0.5304, 0.2292], ["C", "4e", 0.4231, 0.0036, 0.9504], ["P", "4e", 0.2324, 0.5352, 0.115], ["O", "4e", 0.1565, 0.6936, 0.1822], ["O", "4e", 0.1653, 0.1349, 0.6691], ["O", "4e", 0.2404, 0.5394, 0.8857]], "relaxed_in": "r²SCAN+rVV10", "starting_structure": "a measured one from the Crystallography Open Database"}, "values": {"gap_slope_with_pressure_meV_per_GPa": 37.6, "gap_slope_with_log_volume_eV": -1.1, "least_direct_gap_slope_with_log_volume_eV": -0.62, "hydrostatic_bulk_modulus_GPa": 29.2}, "ground_state": {"method": "r²SCAN+rVV10", "program": "dft", "energy_above_hull_meV_per_atom": 65, "band_gap_eV": 3.7, "band_gap_with_spin_orbit_eV": 3.7, "magnetic_order": "none"}, "notes_on_the_results": {"notes": ["With 2% less and more volume (steps of 0.02 in ln V), and the shape and atoms relaxed, the pressure changes by +0.64 and −0.53 GPa, which is a bulk modulus of 29.2 GPa. Each 1% of volume changes a by 0.41%, b by 0.28% and c by 0.38%, and the angles too.", "The r²SCAN+rVV10 gap changes by +20 meV when squeezed and by −24 meV when stretched, so dE/d ln V is −1.10 eV and dE/dP is 37.6 meV per GPa.", "The least direct gap changes by +10 meV when squeezed and by −15 meV when stretched, so its dE/d ln V is −0.62 eV and its dE/dP is 21.3 meV per GPa.", "A slope of under 1 eV in the volume is within the method's error, so even its sign is unsure."]}, "run_times": {"this_property": ["r²SCAN+rVV10 relaxation in a fixed cell, 9 runs (48 atoms, 80 k-points): from 19 s (1 step) to 57 s (9 steps) on 16 vCPUs (AMD EPYC), summing to 5.9 min.", "r²SCAN+rVV10 single point with band energies, 3 runs (48 atoms, 24 k-points): from 12 s (bands at 30 k-points) to 17 s (bands at 49 k-points) on 16 vCPUs (AMD EPYC), summing to 44 s.", "Together these used 1.8 vCPU-hours."]}}